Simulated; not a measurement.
{"defect": "interstitial O", "place": "0.5 Å into the amorphous Al₂O₃ from interface 2, amorphous Al₂O₃ over amorphous SiO₂", "stack": "amorphous Al₂O₃ on amorphous SiO₂", "series": ["interstitial O in a stack of amorphous Al₂O₃ on amorphous SiO₂, by its depth at interface 2, amorphous Al₂O₃ over amorphous SiO₂"], "model": "The clean cell has 235 atoms and is 11.0 × 11.0 Å in the plane. It repeats 11 Å of amorphous Al₂O₃ and 13 Å of amorphous SiO₂, with no vacuum. The periodic stack has 11 Å of amorphous Al₂O₃ and 13 Å of amorphous SiO₂, with two abrupt interfaces and no hydrogen. Both glasses were melted and quenched together, with walls to keep their cations from mixing, on the learned potential NEP89, and then annealed on the learned potential PET-MAD, while a restraint kept the layers from polarising along the normal. This one was chosen from 8 that r²SCAN relaxed, by their energies, gaps, built-in fields and odd coordinations. r²SCAN aged it by keeping whichever of 140 local disturbances lowered it, and relaxed its atoms and its period at a fixed area. It is one model of many possible local structures.", "method": "Plane-wave PAW DFT in our DFT code, with waves that fade out about a cutoff of 510 eV and end at 561, the one k-point (¼, ¼, ¼) and 0.01 eV of Gaussian smearing. The meta-GGA r²SCAN and the screened hybrid HSE06 each relaxed all the atoms, at a fixed lattice. The learned potential PET-MAD, which knows no charge, relaxed 120 starts near this site and proposed 32 forms. Rough neutral single points, and then the relaxed states' orbitals, suggested which charges could be stable with the Fermi level between about -0.5 and 7.0 eV on HSE06's scale below. No charge past ±4 was tried, nor past ±2 in a cell that differs from the clean one only by an O atom or an added H. r²SCAN relaxed the likeliest forms, and some that were built by rule, with the charge +2, +1, 0, −1 or −2. In each charge that it held, it also relaxed any new form among the lowest two that another learned potential found from those forms and 32 or more distortions. That search had two rounds, whose starts and forms are counted together, repeats included. The second had more and other distortions, and handed up to twice as many forms to r²SCAN. HSE06 relaxed the lowest of them and further starts, with the charge +2, +1, 0, −1 or −2. Each charge's lowest state was then solved again, in every functional, with a free spin and a search for lower electronic states. A charge counts only if it stays at the defect. Its periodic images are removed by this study's own solution of Komsa and Pasquarello's model, with a Gaussian charge and a fitted dipole between layers of calculated permittivity, lined up at the far atoms. As a check, HSE06 relaxed each state again in a cell of twice the area, without that search. A layer's band edges are calculated apart, in the same functional on a k-mesh, and lined up by the potential at its inner atoms. They are the bulk material's, and lack a thin layer's confinement, though a monolayer's are those of the lone sheet. A crystal's have r²SCAN's shift from spin–orbit coupling, which nothing else has, and a glass's lie in the tails of its bands. No energy has vibrations or temperature.", "known_errors": "Against 10 measured levels of dangling bonds at Si and SiC under SiO₂, HSE06 was 0.58 eV off on average (28% of the gap). That failed our check, as it did no better between like cases than predicting no change. On Si its +1/0 levels were on average 0.31 eV too low (28%), and its 0/−1 levels 0.13 eV too high (12%). On SiC those of a C adatom over a second-layer C, which may not be the measured centre, were 2.01 eV too high (62%). Against 46 measured levels of main-group defects in bulk crystals, placed in the middle of such stacks' channels, HSE06 gave a value for 43, and was 0.13 eV off on average (7% of the gap). That missed our marks, but beat predicting no change between like cases. Against 24 measured levels of transition metals placed likewise, HSE06 was 0.18 eV off on average (13% of the gap). That passed our check. Against 9 measured levels in insulators, which are less surely assigned, HSE06 gave a value for 7, and was 0.54 eV off on average (8% of the insulator's calculated gap), mostly too low. That missed our marks, but beat predicting no change between like cases. Against 36 measured valence offsets at insulators, HSE06 was 0.73 eV off on average (36% of their size), mostly too low. That missed our marks, but beat predicting no change between like cases. HSE06's isotropic hyperfine couplings were a median of 22% from 9 measured ones. That missed our marks, but beat predicting no change between like cases. A 4×4 k-mesh moved r²SCAN's formation energies of seven defects by up to 0.03 eV (about 1%) in a stack on Si that is 12 Å wide, and a Si vacancy's by 0.18 eV (about 5%) in one of 11 Å. The search for forms had one round unless the method says two, and it can miss a lower one, above all in a glass. After one round, a harder search put some charge over 0.1 eV lower in r²SCAN in 18 of 70 random defects, by 0.55 eV on average (19% of those formation energies) and up to 1.3. After two, a third round did so in 8 of 50 others, by 0.47 eV on average (23% of those formation energies) and up to 1.0. A state with fewer than two unpaired electrons had our DFT code's light search for lower electronic states, and its standard one lowered none of 180 such states. In 139 defects, VASP's r²SCAN levels on the same structures differed by 0.02 eV on average (0.8% of the first layer's HSE06 gap).", "notes": ["In HSE06's charge −1 and −2 the added atom has displaced one of the stack's own, which leaves O190 as the interstitial. ", "A cell of twice the area moves HSE06's energy of charge +1 by +0.30 eV, so the values aren't converged to better than that.", "A level within about 1 eV of an edge of amorphous Al₂O₃ may be that of a carrier which the glass traps by itself, beside the defect."], "conventions": "Edges, levels and orbitals count from each functional's own valence edge of amorphous Al₂O₃, where that layer comes nearest to the defect. A formation energy has the Fermi level there, and exchanges atoms with O₂ molecules. Atoms keep their numbers in the clean stack. The near atoms' places count from the defect's centre, with z across the layers. Each is at its periodic image nearest that, so a bond may cross the cell's edge. An IAO charge is an atom's charge in our DFT code's intrinsic atomic orbitals. A distortion includes any shift of whole layers against each other, which so small a cell can exaggerate.", "band_edges_eV": {"HSE06": {"amorphous Al₂O₃": {"valence": 0.0, "conduction": 5.44}, "amorphous SiO₂": {"valence": -0.48, "conduction": 6.99}}, "HISS": {"amorphous Al₂O₃": {"valence": 0.0, "conduction": 6.51}, "amorphous SiO₂": {"valence": -0.54, "conduction": 8.0}}, "TASK": {"amorphous Al₂O₃": {"valence": 0.0, "conduction": 6.12}, "amorphous SiO₂": {"valence": -0.61, "conduction": 7.89}}, "r²SCAN": {"amorphous Al₂O₃": {"valence": 0.0, "conduction": 4.37}, "amorphous SiO₂": {"valence": -0.47, "conduction": 5.89}}}, "lowest held charges as the Fermi level rises through the gap of amorphous Al₂O₃": {"HSE06": ["+1", "0", "−1", "−2"], "HISS": ["+1", "0", "−1", "−2"], "TASK": ["0", "−1", "−2"], "r²SCAN": ["+1", "0", "−1", "−2"]}, "charge_transition_levels": [{"charges": "+1/0", "eV": {"HSE06": 1.09, "HISS": 1.73, "TASK": -0.33, "r²SCAN": 0.17}, "against amorphous Al₂O₃": {"in the gap": ["HSE06", "HISS", "r²SCAN"], "under the valence edge": ["TASK"]}, "in_HSE06": {"both_charges_can_be_the_lowest": true, "mass_weighted_distortion_angstrom_root_u": 23.7, "note": "The two charges differ in their bonds, so the distortion and any relaxation energy include that rebonding, which may have a barrier.", "from the edges of amorphous Al₂O₃, eV": {"over_valence": 1.09, "under_conduction": 4.35}, "from the edges of amorphous SiO₂, eV": {"over_valence": 1.57, "under_conduction": 5.9}, "at the fixed atoms of charge +1": {"vertical_level_eV": 3.56, "relaxation_energy_eV": 2.47}, "eV in a cell of twice the area": 0.79}}, {"charges": "0/−1", "eV": {"HSE06": 1.86, "HISS": 2.57, "TASK": 0.91, "r²SCAN": 0.78}, "against amorphous Al₂O₃": {"in the gap": ["HSE06", "HISS", "TASK", "r²SCAN"]}, "in_HSE06": {"both_charges_can_be_the_lowest": true, "mass_weighted_distortion_angstrom_root_u": 4.7, "note": "The two charges differ in their bonds, so the distortion and any relaxation energy include that rebonding, which may have a barrier.", "from the edges of amorphous Al₂O₃, eV": {"over_valence": 1.86, "under_conduction": 3.58}, "from the edges of amorphous SiO₂, eV": {"over_valence": 2.34, "under_conduction": 5.13}, "eV in a cell of twice the area": 1.86}}, {"charges": "−1/−2", "eV": {"HSE06": 2.12, "HISS": 2.67, "TASK": 1.36, "r²SCAN": 1.41}, "against amorphous Al₂O₃": {"in the gap": ["HSE06", "HISS", "TASK", "r²SCAN"]}, "in_HSE06": {"both_charges_can_be_the_lowest": true, "note": "The two charges differ in their bonds, so the distortion and any relaxation energy include that rebonding, which may have a barrier.", "from the edges of amorphous Al₂O₃, eV": {"over_valence": 2.12, "under_conduction": 3.31}, "from the edges of amorphous SiO₂, eV": {"over_valence": 2.61, "under_conduction": 4.87}, "at the fixed atoms of charge −1": {"vertical_level_eV": 4.23, "relaxation_energy_eV": 2.11}, "at the fixed atoms of charge −2": {"vertical_level_eV": 0.54, "relaxation_energy_eV": 1.59}, "eV in a cell of twice the area": 2.04}}], "U = E(q+1) + E(q−1) − 2E(q), in eV, by q": {"0": {"HSE06": 0.77, "HISS": 0.84, "TASK": 1.24, "r²SCAN": 0.61}, "−1": {"HSE06": 0.27, "HISS": 0.1, "TASK": 0.44, "r²SCAN": 0.63}}, "charge_states": [{"charge": "+1", "formation_energy_eV": {"HSE06": 0.13, "HISS": -0.43, "r²SCAN": 0.87}, "in_HSE06": {"net_spin_moment_mu_B": 1, "atoms": [{"atom": "O236", "bonds_angstrom": {"O102": 1.307, "Si142": 1.764}, "bond_angles_degrees": [103.1], "iao_charge": -0.22}, {"atom": "O102", "bonds_angstrom": {"O236": 1.307, "Al12": 1.983}, "bond_angles_degrees": [125.6], "iao_charge": -0.15, "iao_charge_in_the_clean_stack": -0.93}, {"atom": "Al5", "bonds_angstrom": {"O87": 1.748, "O79": 1.763, "O89": 1.817, "O100": 1.831}, "bond_angles_degrees": [102.0, 102.9, 103.4, 109.0, 109.4, 127.8], "iao_charge": 1.35, "iao_charge_in_the_clean_stack": 1.37}, {"atom": "O99", "bonds_angstrom": {"Al3": 1.718, "Al24": 1.732}, "bond_angles_degrees": [130.1], "iao_charge": -0.95, "iao_charge_in_the_clean_stack": -0.92}, {"atom": "Al24", "bonds_angstrom": {"O99": 1.732, "O228": 1.749, "O227": 1.752, "O79": 1.781}, "bond_angles_degrees": [100.2, 102.1, 102.3, 107.8, 108.3, 131.9], "iao_charge": 1.37, "iao_charge_in_the_clean_stack": 1.39}, {"atom": "Al37", "bonds_angstrom": {"O101": 1.696, "O221": 1.765, "O197": 1.807, "O100": 1.832}, "bond_angles_degrees": [84.8, 97.3, 101.2, 109.1, 124.4, 128.4], "iao_charge": 1.36, "iao_charge_in_the_clean_stack": 1.35}, {"atom": "Al41", "bonds_angstrom": {"O199": 1.791, "O185": 1.803, "O59": 1.81, "O123": 1.924, "O92": 1.929}, "iao_charge": 1.29, "iao_charge_in_the_clean_stack": 1.31}, {"atom": "O67", "bonds_angstrom": {"Al48": 1.799, "Al35": 1.805, "Al27": 1.885}, "bond_angles_degrees": [95.6, 123.9, 131.7], "iao_charge": -0.89, "iao_charge_in_the_clean_stack": -0.91}], "new_bonds_angstrom": {"Al5–O89": 1.82, "Al12–O102": 1.98, "Al15–O217": 2.27, "Al16–O123": 2.2, "Al24–O99": 1.73, "Al27–O67": 1.89, "Al41–O92": 1.93, "O102–O236": 1.31, "Si142–O236": 1.76}, "broken_bonds_angstrom": {"Al5–O99": 2.61, "Al24–O102": 3.61, "Al37–O99": 2.71, "Al41–O67": 2.51, "O102–Si142": 2.42}, "largest_move_of_a_host_atom_angstrom": {"within 5 Å": 1.43, "beyond": 0.99}, "hirshfeld_spins": {"O102": 0.54, "O236": 0.39}, "hyperfine_couplings_MHz": [{"atom": "O102", "isotope": "O-17", "isotropic": -55.4, "principal_values": [-255.8, 43.3, 46.4]}, {"atom": "O236", "isotope": "O-17", "isotropic": -41.8, "principal_values": [-192.7, 31.6, 35.7]}, {"atom": "O74", "isotope": "O-17", "isotropic": -6.5, "principal_values": [-13.2, -3.1, -3.0]}, {"atom": "Si142", "isotope": "Si-29", "isotropic": 12.0, "principal_values": [10.7, 12.3, 13.1]}], "localised_orbitals": [{"eV": 2.23, "spin": "down", "filling": 0.0, "share_on_the_near_atoms": 0.98, "largest_shares": {"O102": 0.52, "O236": 0.37}}], "included_correction_for_periodic_images_eV": 0.09, "near_atoms_angstrom": {"O190": [0.49, 0.71, -0.79], "Al3": [1.57, 1.41, 0.32], "Si154": [-0.28, 0.67, -2.18], "Al17": [-0.65, -2.11, 0.79], "O97": [-0.02, -1.33, 2.16], "O93": [1.25, 0.9, 2.03], "O84": [-0.02, -2.47, -0.74], "O209": [-0.43, -0.83, -2.68], "Si144": [0.57, -1.99, -2.17], "O181": [-2.44, -1.63, 0.81], "O74": [-1.17, 2.73, 0.72], "Al14": [1.79, -0.82, 2.43], "O101": [2.08, -1.53, -1.81], "O99": [3.16, 0.81, 0.09], "O221": [2.35, -2.05, 1.25], "Al37": [2.95, -1.85, -0.39], "Si142": [-2.58, 2.56, -2.13], "O87": [3.6, -0.27, 2.8], "O236": [-3.43, 3.1, -0.69], "O100": [4.66, -1.26, -0.07], "O197": [3.31, -3.62, -0.3], "Al24": [4.67, 1.66, -0.02], "Al27": [2.85, -3.89, 1.51], "Al5": [4.84, -0.51, 1.59], "O199": [2.11, 3.05, 3.54], "Al48": [2.92, 4.22, -0.21], "O185": [0.43, 4.75, 2.0], "O123": [1.71, -4.33, 2.9], "O227": [4.37, 3.35, 0.34], "O89": [-4.81, -1.48, 2.32], "O228": [-5.38, 0.88, -1.26], "O79": [-5.48, 1.1, 1.44], "O102": [-4.01, 4.21, -1.09], "Al41": [1.71, 4.78, 3.28], "O67": [3.1, 5.26, 1.25], "Al35": [4.47, 4.32, 1.97], "O92": [0.48, 4.67, 4.76], "Al12": [-4.5, -5.26, 0.07], "O59": [3.39, 5.08, 3.88]}}, "change of HSE06's formation energy in a cell of twice the area, eV": 0.3, "higher_forms_without_the_electronic_search": {"r²SCAN": [{"eV_higher": 0.59, "net_spin_moment_mu_B": 1, "new_bonds_angstrom": {"Al5–O89": 2.17, "Al16–O123": 2.14, "Al27–O67": 1.88, "Al35–O59": 2.15, "Al41–O92": 1.93, "O76–O236": 1.35, "Si142–O236": 1.78}, "broken_bonds_angstrom": {"Al41–O67": 2.56, "O76–Si142": 2.38}}, {"eV_higher": 0.71, "net_spin_moment_mu_B": 1, "new_bonds_angstrom": {"Al3–O236": 2.16, "Al40–O236": 1.97, "O74–O236": 1.42}}, {"eV_higher": 0.76, "net_spin_moment_mu_B": 1, "new_bonds_angstrom": {"Al5–O89": 2.2, "Al27–O67": 1.95, "Al40–O236": 1.93, "Al41–O92": 1.93, "O74–O236": 1.38}, "broken_bonds_angstrom": {"Al41–O67": 2.59}}, {"eV_higher": 1.02, "net_spin_moment_mu_B": 1, "new_bonds_angstrom": {"Al1–O236": 1.95, "O74–O236": 1.38}}, {"eV_higher": 1.2, "net_spin_moment_mu_B": 1, "new_bonds_angstrom": {"Al5–O89": 2.15, "Al16–O123": 2.1, "Al27–O67": 1.88, "Al35–O59": 2.13, "Al41–O92": 1.93, "O76–O236": 1.35}, "broken_bonds_angstrom": {"Al41–O67": 2.62}}]}}, {"charge": "0", "formation_energy_eV": {"HSE06": 1.22, "HISS": 1.3, "r²SCAN": 1.05}, "in_HSE06": {"net_spin_moment_mu_B": 0, "atoms": [{"atom": "O236", "bonds_angstrom": {"O190": 1.475, "Al3": 1.866, "Al17": 2.08}, "bond_angles_degrees": [69.7, 143.1, 144.5], "iao_charge": -0.45}, {"atom": "Al37", "bonds_angstrom": {"O101": 1.695, "O221": 1.772, "O99": 1.819, "O100": 1.836}, "bond_angles_degrees": [84.7, 94.4, 95.3, 122.3, 123.2, 126.3], "iao_charge": 1.38, "iao_charge_in_the_clean_stack": 1.35}, {"atom": "O197", "bonds_angstrom": {"Si155": 1.63, "Al27": 1.732}, "bond_angles_degrees": [158.3], "iao_charge": -0.94, "iao_charge_in_the_clean_stack": -0.89}], "new_bonds_angstrom": {"Al3–O74": 2.04, "Al3–O236": 1.87, "Al17–O236": 2.08, "O190–O236": 1.48}, "broken_bonds_angstrom": {"Al37–O197": 2.82}, "largest_move_of_a_host_atom_angstrom": {"within 5 Å": 0.49, "beyond": 0.47}, "localised_orbitals": [{"eV": 5.84, "spin": "both", "filling": 0.0, "share_on_the_near_atoms": 0.82, "largest_shares": {"O236": 0.36, "O190": 0.33}}], "included_correction_for_periodic_images_eV": -0.01, "near_atoms_angstrom": {"O236": [0.0, 0.0, 0.0], "O190": [0.35, 0.79, -1.2], "Al3": [0.94, 1.54, 0.49], "Al17": [-0.6, -1.89, 0.63], "O97": [0.02, -1.31, 2.14], "Si154": [-0.62, 0.52, -2.56], "O93": [1.05, 1.1, 2.23], "O99": [2.62, 0.72, 0.2], "O84": [-0.06, -2.67, -0.84], "O74": [-0.79, 2.57, 0.79], "Al37": [2.63, -0.99, -0.43], "O181": [-2.42, -1.46, 0.76], "O209": [-0.68, -1.04, -2.72], "Al14": [1.71, -0.57, 2.42], "O101": [1.9, -1.42, -1.9], "Si144": [0.48, -2.1, -2.24], "O221": [2.32, -1.72, 1.15], "O100": [4.45, -0.88, -0.21], "Al27": [2.89, -3.38, 1.45], "O197": [3.49, -3.66, -0.15], "Si155": [3.97, -4.5, -1.47]}}, "change of HSE06's formation energy in a cell of twice the area, eV": 0.0, "higher_forms_without_the_electronic_search": {"r²SCAN": [{"eV_higher": 0.11, "net_spin_moment_mu_B": 0, "new_bonds_angstrom": {"Al1–O236": 1.8, "Al3–O74": 1.93, "Al37–O190": 2.05, "Al40–O236": 1.86, "O74–O236": 1.51}, "broken_bonds_angstrom": {"Al1–O74": 2.47, "Al37–O197": 3.24}}, {"eV_higher": 0.16, "net_spin_moment_mu_B": 0, "new_bonds_angstrom": {"Al1–O236": 1.7, "Al12–O102": 2.0, "Al24–O74": 1.96, "Al40–O236": 1.7, "O74–O102": 1.53, "O74–Si142": 1.71}, "broken_bonds_angstrom": {"Al1–O74": 3.66, "Al40–O74": 3.08, "O102–Si142": 2.53}}, {"eV_higher": 0.26, "net_spin_moment_mu_B": 0, "new_bonds_angstrom": {"Al3–O74": 2.08, "Al3–O236": 1.83, "Al17–O236": 2.25, "Si154–O236": 1.65, "O190–O214": 1.49}, "broken_bonds_angstrom": {"Al3–O190": 2.92, "Al37–O197": 2.76, "Si154–O214": 2.54}}, {"eV_higher": 0.53, "net_spin_moment_mu_B": 0, "new_bonds_angstrom": {"Al5–O89": 1.83, "Al12–O102": 1.79, "Al15–O217": 2.22, "Al16–O123": 2.15, "Al24–O99": 1.76, "Al27–O67": 1.87, "Al41–O92": 1.93, "O102–O236": 1.49, "Si142–O236": 1.65}, "broken_bonds_angstrom": {"Al5–O99": 2.52, "Al24–O102": 3.17, "Al37–O99": 2.7, "Al41–O67": 2.52, "O102–Si142": 2.31}}, {"eV_higher": 0.61, "net_spin_moment_mu_B": 0, "new_bonds_angstrom": {"Al3–O74": 2.22, "Al3–O236": 2.02, "Al17–O236": 1.81, "O97–O236": 1.57}}]}}, {"charge": "−1", "formation_energy_eV": {"HSE06": 3.08, "HISS": 3.87, "r²SCAN": 1.83}, "in_HSE06": {"net_spin_moment_mu_B": 1, "atoms": [{"atom": "O236", "bonds_angstrom": {"Si154": 1.614, "Al3": 1.833}, "bond_angles_degrees": [148.6], "iao_charge": -0.76}, {"atom": "O190", "bonds_angstrom": {"Al17": 1.893, "Al3": 1.905, "Al37": 2.061}, "bond_angles_degrees": [91.3, 109.8, 150.6], "iao_charge": -0.62, "iao_charge_in_the_clean_stack": -0.94}, {"atom": "Al37", "bonds_angstrom": {"O101": 1.71, "O221": 1.801, "O99": 1.803, "O100": 1.997, "O190": 2.061}, "iao_charge": 1.34, "iao_charge_in_the_clean_stack": 1.35}, {"atom": "O197", "bonds_angstrom": {"Si155": 1.621, "Al27": 1.719}, "bond_angles_degrees": [164.1], "iao_charge": -0.94, "iao_charge_in_the_clean_stack": -0.89}, {"atom": "Si154", "bonds_angstrom": {"O209": 1.59, "O76": 1.612, "O236": 1.614, "O214": 1.634}, "bond_angles_degrees": [106.0, 106.2, 106.9, 108.8, 113.8, 115.3], "iao_charge": 1.81, "iao_charge_in_the_clean_stack": 1.82}], "new_bonds_angstrom": {"Al3–O74": 2.09, "Al3–O236": 1.83, "Al17–O190": 1.89, "Al37–O190": 2.06, "Si154–O236": 1.61}, "broken_bonds_angstrom": {"Al37–O197": 3.15, "Si154–O190": 2.95}, "largest_move_of_a_host_atom_angstrom": {"within 5 Å": 1.38, "beyond": 0.4}, "hirshfeld_spins": {"O190": 0.53, "O236": 0.34}, "hyperfine_couplings_MHz": [{"atom": "O190", "isotope": "O-17", "isotropic": -82.2, "principal_values": [-274.7, 13.6, 14.6]}, {"atom": "O236", "isotope": "O-17", "isotropic": -45.6, "principal_values": [-173.1, 17.8, 18.6]}, {"atom": "O97", "isotope": "O-17", "isotropic": -17.5, "principal_values": [-35.0, -8.8, -8.7]}, {"atom": "Si154", "isotope": "Si-29", "isotropic": 13.9, "principal_values": [12.8, 13.8, 15.1]}], "localised_orbitals": [{"eV": 3.37, "spin": "down", "filling": 0.0, "share_on_the_near_atoms": 0.89, "largest_shares": {"O190": 0.5, "O236": 0.33}}], "included_correction_for_periodic_images_eV": 0.11, "near_atoms_angstrom": {"O190": [0.43, -0.34, 0.08], "Al3": [0.93, 1.48, 0.34], "O236": [0.58, 1.15, -1.43], "Al17": [-0.52, -1.88, 0.62], "Al37": [2.38, -0.85, -0.39], "O97": [0.02, -1.38, 2.21], "O93": [1.03, 1.08, 2.17], "Si154": [-0.46, 0.65, -2.55], "O74": [-0.81, 2.55, 0.76], "O99": [2.7, 0.82, 0.2], "O209": [-0.6, -0.93, -2.64], "O181": [-2.38, -1.45, 0.76], "O84": [-0.14, -2.77, -0.89], "Al14": [1.68, -0.58, 2.43], "Si144": [0.46, -2.1, -2.24], "O101": [1.93, -1.55, -1.88], "O221": [2.34, -1.72, 1.19], "O76": [-1.93, 1.21, -2.2], "O214": [0.15, 1.15, -3.99], "O100": [4.36, -0.92, -0.2], "Al27": [2.92, -3.38, 1.45], "O197": [3.55, -3.76, -0.11], "Si155": [4.01, -4.54, -1.45]}}, "change of HSE06's formation energy in a cell of twice the area, eV": 0.0, "higher_forms_without_the_electronic_search": {"HSE06": [{"eV_higher": 0.03, "net_spin_moment_mu_B": 1, "new_bonds_angstrom": {"Al3–O74": 2.09, "Al3–O236": 1.91, "Al17–O236": 1.89, "Al37–O236": 2.06}, "broken_bonds_angstrom": {"Al37–O197": 3.15}}], "r²SCAN": [{"eV_higher": 0.03, "net_spin_moment_mu_B": 1, "new_bonds_angstrom": {"Al3–O74": 2.09, "Al3–O236": 1.9, "Al17–O236": 1.89, "Al37–O236": 2.07}, "broken_bonds_angstrom": {"Al37–O197": 3.14}}, {"eV_higher": 1.07, "net_spin_moment_mu_B": 1, "new_bonds_angstrom": {"Al1–O236": 1.97, "Al3–O236": 1.82, "Al37–O190": 2.09, "Al40–O236": 1.86}, "broken_bonds_angstrom": {"Al37–O197": 3.25}}]}}, {"charge": "−2", "formation_energy_eV": {"HSE06": 5.2, "HISS": 6.54, "r²SCAN": 3.24}, "in_HSE06": {"net_spin_moment_mu_B": 0, "atoms": [{"atom": "O236", "bonds_angstrom": {"Si154": 1.573, "Al3": 1.79}, "bond_angles_degrees": [136.6], "iao_charge": -0.94}, {"atom": "Al37", "bonds_angstrom": {"O101": 1.725, "O99": 1.811, "O221": 1.811, "O190": 1.86, "O100": 2.146}, "iao_charge": 1.33, "iao_charge_in_the_clean_stack": 1.35}, {"atom": "O197", "bonds_angstrom": {"Si155": 1.619, "Al27": 1.718}, "bond_angles_degrees": [164.1], "iao_charge": -0.94, "iao_charge_in_the_clean_stack": -0.89}, {"atom": "Si154", "bonds_angstrom": {"O236": 1.573, "O209": 1.602, "O76": 1.629, "O214": 1.657}, "bond_angles_degrees": [102.8, 104.7, 104.8, 110.5, 113.0, 121.2], "iao_charge": 1.79, "iao_charge_in_the_clean_stack": 1.82}, {"atom": "O190", "bonds_angstrom": {"Al17": 1.776, "Al37": 1.86, "Al3": 1.924}, "bond_angles_degrees": [92.8, 114.4, 145.9], "iao_charge": -0.93, "iao_charge_in_the_clean_stack": -0.94}], "new_bonds_angstrom": {"Al3–O74": 2.22, "Al3–O236": 1.79, "Al17–O190": 1.78, "Al37–O190": 1.86, "O84–Si163": 1.98, "Si154–O236": 1.57}, "broken_bonds_angstrom": {"Al37–O197": 3.15, "Si154–O190": 2.99}, "largest_move_of_a_host_atom_angstrom": {"within 5 Å": 1.45, "beyond": 0.43}, "localised_orbitals": [{"eV": 0.9, "spin": "both", "filling": 1.0, "share_on_the_near_atoms": 0.68, "largest_shares": {"O236": 0.36, "O99": 0.1, "O93": 0.09, "O76": 0.06}}, {"eV": 1.45, "spin": "both", "filling": 1.0, "share_on_the_near_atoms": 0.82, "largest_shares": {"O190": 0.45, "O236": 0.3}}], "included_correction_for_periodic_images_eV": 0.49, "near_atoms_angstrom": {"O190": [0.51, -0.46, 0.04], "Al3": [0.94, 1.41, 0.19], "Al17": [-0.48, -1.8, 0.66], "O236": [0.54, 1.47, -1.55], "Al37": [2.27, -0.93, -0.35], "O93": [1.02, 1.09, 2.1], "O97": [-0.05, -1.33, 2.29], "Si154": [-0.45, 0.73, -2.53], "O209": [-0.54, -0.87, -2.56], "O99": [2.71, 0.77, 0.12], "O74": [-0.86, 2.6, 0.73], "O181": [-2.37, -1.43, 0.77], "Al14": [1.62, -0.58, 2.4], "O84": [-0.31, -2.86, -0.91], "Si144": [0.4, -2.13, -2.21], "O101": [1.92, -1.76, -1.82], "O221": [2.35, -1.77, 1.25], "O76": [-1.98, 1.17, -2.22], "O214": [0.06, 1.15, -4.05], "O100": [4.4, -0.97, -0.16], "Al27": [2.97, -3.4, 1.47], "O197": [3.57, -3.78, -0.09], "Si155": [4.07, -4.56, -1.43]}}, "change of HSE06's formation energy in a cell of twice the area, eV": -0.08, "higher_forms_without_the_electronic_search": {"HSE06": [{"eV_higher": 0.1, "net_spin_moment_mu_B": 0, "new_bonds_angstrom": {"Al3–O74": 2.23, "Al3–O236": 1.92, "Al17–O236": 1.78, "Al37–O236": 1.86, "O84–Si163": 1.98}, "broken_bonds_angstrom": {"Al37–O197": 3.15}}], "r²SCAN": [{"eV_higher": 0.1, "net_spin_moment_mu_B": 0, "new_bonds_angstrom": {"Al3–O74": 2.22, "Al3–O236": 1.92, "Al17–O236": 1.78, "Al37–O236": 1.87, "O84–Si163": 1.98}, "broken_bonds_angstrom": {"Al37–O197": 3.14}}]}}], "to_add_to_HSE06's_formation_energies_eV": {"with O from amorphous Al₂O₃ that is in equilibrium with the element Al": 5.0}, "HSE06's levels beyond that range, without the electronic search, eV": {"+2/+1": -0.99}, "agreement_of_the_functionals": {"formation_energies_of_one_sign": "3 of 4"}, "run_times": ["r²SCAN relaxation in our DFT code, 42 runs (235 to 236 atoms): 40 to 878 s each on 16 vCPUs (AMD EPYC, Intel Xeon, Intel Xeon 6975P-C, Intel Xeon Platinum 8375C).", "search of the defect's forms with the learned potential PET-MAD, 2 runs (236 atoms): 944 to 1,028 s each on 16 vCPUs (AMD EPYC).", "r²SCAN single point with a search for lower states in our DFT code, 8 runs (235 to 236 atoms): 67 to 407 s each on 16 vCPUs (AMD EPYC, Intel Xeon).", "r²SCAN rough single points on the proposed forms in our DFT code, 7 runs (236 atoms): 52 to 79 s each on 16 vCPUs (AMD EPYC, Intel Xeon).", "relaxations with a learned potential, and not DFT, 8 runs (236 atoms): 10 to 24 s each on one shared H100.", "HSE06 relaxation in our DFT code, 2 runs (235 to 470 atoms): 16 to 18 s each on one H200.", "HSE06 single point with a search for lower states in our DFT code (235 atoms): 25 s on one H200.", "HSE06 relaxation in our DFT code, 8 runs (236 atoms): 240 to 1,130 s each on 16 vCPUs (AMD EPYC, Intel Xeon, Intel Xeon 6975P-C).", "HSE06 single point with a search for lower states in our DFT code, 8 runs (236 atoms): 612 to 4,612 s each on 16 vCPUs (AMD EPYC, Intel Xeon).", "HISS single point with a search for lower states in our DFT code, 4 runs (236 atoms): 802 to 1,105 s each on 16 vCPUs (AMD EPYC, Intel Xeon, Intel Xeon 6975P-C).", "HISS single point with a search for lower states in our DFT code (235 atoms): 36 s on one H200.", "TASK single point with a search for lower states in our DFT code, 5 runs (235 to 236 atoms): 71 to 365 s each on 16 vCPUs (AMD EPYC, Intel Xeon).", "HSE06 relaxation in our DFT code, 2 runs (471 atoms): 55 to 76 s each on one H100.", "HSE06 relaxation in our DFT code, 2 runs (471 atoms): 1,020 to 1,418 s each on 32 vCPUs (Intel Xeon)."]}